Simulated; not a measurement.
{"formula": "CsCdP3O9", "space_group": "Pnma", "property": "point defect", "of": {"defect": "interstitial Cs"}, "method": {"name": "DD-RSH-CAM supercell at one k-point, with the atoms held where r²SCAN left them after a search in PBEsol, and corrected for its size", "program": "VASP 6.6.1, with our DFT code for the band gap and the permittivities, and pydefect 0.10.1 for the correction"}, "notes": ["Charges from +1 to −1 were calculated, in a supercell of 112 atoms whose images lie 12.2 Å apart. There, at one mean-value k-point, away from Γ, VASP relaxed six defect structures with PBEsol, and then, with r²SCAN, the best at each charge that the defect held. A relaxation stops, often at its first step in the second functional, once it is predicted to gain under 4 meV more in the first or 8 meV in the second, and that gain is counted. One that runs out of steps may have up to 50 meV left. The size correction (after Kumagai and Oba) uses a static permittivity of 5.2 to 6.8 by axis.", "Only its likeliest places were calculated, so a lower one may have been missed. Only the nearest neighbours are listed, so longer bonds may be left out.", "In our tests on nine oxides of Zn, Cd or main-group metals, DD-RSH-CAM's gap was always wider than the measured one, by 0.7 eV on average. So this gap may be too wide, and levels may lie nearer one edge or both than is given.", "The remaining notes are on the crystal's structure and ground state.", "The gap in r²SCAN is typically 20 to 30% too narrow, by our tests."], "caution": "Some of these results are doubtful; see the notes after them.", "values": {"host_band_gap_eV": 9.56, "stable_charges": [1, 0], "further_charges_may_be_stable": true, "transition_levels": [{"charges": "+1/0", "above_valence_band_eV": 8.49, "below_conduction_band_eV": 1.07}]}, "structure": {"cell": {"a": 9.622, "b": 7.533, "c": 12.69}, "sites": [["Cs", "4c", 0.1141, 0.25, 0.0838], ["Cd", "4c", 0.4857, 0.25, 0.7212], ["P", "4c", 0.2042, 0.25, 0.5412], ["P", "8d", 0.2479, 0.0517, 0.3506], ["O", "4c", 0.0966, 0.25, 0.6237], ["O", "4c", 0.293, 0.25, 0.3159], ["O", "4c", 0.3553, 0.25, 0.5681], ["O", "8d", 0.121, 0.049, 0.8679], ["O", "8d", 0.1431, 0.5143, 0.2744], ["O", "8d", 0.1735, 0.0852, 0.4624]], "relaxed_in": "r²SCAN", "starting_structure": "a measured one from the Crystallography Open Database"}, "ground_state": {"method": "r²SCAN", "program": "our DFT code", "energy_above_hull_meV_per_atom": 0, "magnetic_order": "none"}, "notes_on_the_results": {"notes": ["VASP then ran DD-RSH-CAM on two of the defect's structures and on the perfect cell, with the atoms held. Those are the states that were stable in r²SCAN or might become so, and the hybrid hasn't tested any other charge. The valence-band top is the perfect cell's highest level, moved by r²SCAN's step from its k-point to the true top, and the gap of 9.6 eV is DD-RSH-CAM's by our DFT code. DD-RSH-CAM's share of exact exchange falls from 100% at short range to 42% at long range, which is the inverse of the crystal's electronic permittivity, and is half way between at 0.4 Å.", "As the Fermi level rises through the gap, the defect's charge goes from +1 to 0. (+1/0) lies 8.49 eV above the valence-band top and 1.07 eV below the conduction-band bottom. No negative state was found to be stable in the gap (but no starting structure put a second electron into the first one's distortion).", "Counting from the valence-band top, the study from r²SCAN's energies, in HSE06's gap of 6.4 eV, has (+1/0) at 4.77 eV. That puts (+1/0) 1.65 eV below HSE06's conduction-band bottom. That study's energy at a charge of 0 isn't plain r²SCAN's, whose self-interaction tends to spread a carrier. The trapped electron's energy is taken from its orbital, as calculated in the same structure without that carrier. Not all of that study's levels are settled.", "At a charge of +1, it has 10 O at 3.00 to 3.58 Å, 3 P at 3.45 to 3.60 Å and 1 Cs at 3.47 Å. At a charge of 0, with one unpaired electron and 64% of the atoms' spin on one P and one O, it has 8 O at 2.87 to 3.46 Å and 1 P at 3.48 Å, and one O atom has moved 1.0 Å off its site.", "At a charge of 0, DD-RSH-CAM leaves a force of 1.7 eV/Å, net of any in the perfect cell, on an atom, so that state might gain up to some tenths of an eV by relaxing. With self-interaction taken out, the study in r²SCAN traps an electron 1.65 eV from the conduction-band bottom, at a charge of 0. Methods can differ by half an eV or more on such a carrier, even on one structure."], "on_the_method": {"known_error": "This sort of defect wasn't checked systematically, but donors' levels deeper than 0.1 eV were 0.4 eV from measured ones on average, and anion vacancies' 0.2 eV."}}, "run_times": {"this_property": ["Our DFT code, r²SCAN DFPT permittivity and Born charges with their ground state (56 atoms, 12 k-points, further k-points of its own for the field's response): 94 s on 16 vCPUs (Intel Xeon).", "Our DFT code, RPA@r²SCAN dielectric matrix at one q-point with its ground state (56 atoms, 1 k-point, 3,837 empty bands, 100 eV screening cutoff): 6.8 min on 16 vCPUs (Intel Xeon).", "Our DFT code, DD-RSH-CAM single point (56 atoms, 8 k-points): 5.3 min on 32 vCPUs (Intel Xeon).", "Our DFT code, DD-RSH-CAM's screened stand-in single point with band energies (56 atoms, 8 k-points, bands at 1 k-point): 7.4 min on 32 vCPUs (Intel Xeon).", "Our DFT code, r²SCAN single point (56 atoms, 12 k-points): 29 s on 4 vCPUs (AMD EPYC).", "Our DFT code, HSE06 single point with band energies (56 atoms, 8 k-points, bands at 1 k-point): 3.2 min on 32 vCPUs (AMD EPYC).", "Our DFT code, r²SCAN single point with band energies (56 atoms, 24 k-points, bands at 4 k-points): 18 s on 16 vCPUs (AMD EPYC).", "Our DFT code, r²SCAN DFPT Γ-point phonons, permittivity and Born charges with their ground state (56 atoms, 12 k-points, further k-points of its own for the field's response): 4.2 min on 16 vCPUs (AMD EPYC).", "pydefect, finite-size charge corrections, 15 runs: 2 to 7 s each on 4 vCPUs, summing to 52 s.", "Its runs, timed or not, include those on the perfect crystal, and the semilocal search for the defect's structures."]}}